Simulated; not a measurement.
{"step": "CH* → C* + H*", "face": "HfN(100)", "about": "Part of a network of reactions for the thermal atomic layer deposition of HfN on itself. The slab was cut from the crystal at rev-vdW-DF2's lattice (a = 4.529 Å), and is 6.9 Å thick, with its lowest 50% of atoms held and Hf and N outermost. In rev-vdW-DF2 it had the lowest surface energy of 6 endings with the film's own formula, of 6 low-index faces that aren't polar, each in its smallest cell. In rev-vdW-DF2's tests of this slab with Cl, CO and an adatom, a finer k-mesh than the energies' moved an energy of adsorption by up to 0.02 eV (1.1%), a wider cell (where the site was the same) by 0.01 eV (0.6%), and more held layers by 0.07 eV (3.0%), where the percentages are of those energies' mean size. Its low work function can bring the program's warning of density in the vacuum, but 7.5 Å more vacuum moved the energies of NH₃, NH₂ and Br by at most 0.001 eV (0.1% of their binding). Vibrations are taken on a rigid slab, so by the reduced mass the stretch of a bond to one of its N, other than H's, can be a quarter or more too low.", "method": "Plane-wave PAW DFT in our DFT code. rev-vdW-DF2 made the structures and vibrations, from starts that learned potentials proposed, and r²SCAN+rVV10, optB88-vdW and RPBE are single points on those structures. optB88-vdW is close kin to rev-vdW-DF2, so their agreement shows little, and RPBE has no dispersion, so it binds large fragments too weakly. A star marks what is adsorbed. Each fragment is alone in its cell on a clean face, where a film that grows is crowded and rough. Energies are electronic, with no zero-point energy unless they say so. The slab is Hf40N40, with its lowest 40 atoms held, in a cell of 1.03 nm² by 22.5 Å, with a dipole correction. Its k-mesh is 2×2 shifted for structures and 3×3 for energies, which are extrapolated from a Gaussian smearing of 0.2 eV. Each energy had a search for lower electronic states. rev-vdW-DF2's also tested for a magnet, and the other methods have spin only where it found one. Wavenumbers are with the slab held still, so by the reduced mass the stretch of a bond to one of its atoms is too low, by up to about half where that atom is much the lighter. Reactants and products are each at their lowest found, and apart, from runs that aren't among those timed here. Atoms count as bonded within 1.22 times the sum of their covalent radii plus 0.1 Å, and hollows of different stacking aren't told apart.", "search": "The learned potential PET-MAD began 18 scans and 40 guesses with the bonds half made, and refined the lowest, which it also tried at 24 other places. Another learned potential climbed from 32 copies of the lowest tops. DFT tried 2 of the lowest paths, and a lower one may exist. Moves between sites and conformers are taken to be faster than the step. One calculator jumped between all these structures, which is the likely cause of any warning on its trajectory's energy.", "known_errors": ["Against 15 barriers of small molecules on Ru, Rh, Ir and NiAl, derived from measurements (three are those of functionals that match molecular beams, one of them RPBE), the mean absolute error was 0.41 eV (46% of the mean size) in rev-vdW-DF2, 0.50 (55%) in r²SCAN+rVV10, 0.35 (39%) in optB88-vdW and 0.16 (18%) in RPBE. On average rev-vdW-DF2 put the 7 from the gas 0.56 eV (77%) too low, the 5 splittings on the surface 0.29 eV (31%) too low and the 3 recombinations 0.28 eV (22%) too high. In rev-vdW-DF2, 29 differences between them of over 0.2 eV (0.87 on average) were 58% off, and 86% had the right sign. So rev-vdW-DF2 missed our pass mark (0.2 eV and 25%, with differences under 50% off and 85% right in sign). RPBE met it. Trends between faces are barely tested. No measured case had a halogen, a precursor or a large ligand, or was on Mo or a silicide.", "A random 162 steps were searched again on PET-MAD alone, about three times as hard and from another seed. In rev-vdW-DF2 its top was over 0.1 eV lower (about 14% of a typical barrier) in 24, and that much higher in 11. Only 10 of the lower ones were converged saddles that lead to the products, and those were at most 0.5 eV lower.", "As a test of the program alone, VASP made r²SCAN+rVV10 single points on the same structures for 1099 steps of smaller fragments without spin. Its barriers differed from our DFT code's by a mean 0.004 eV (0.6% of their mean size), and by at most 0.03."], "outcome": "The top is a saddle that was converged on DFT's forces, with a negative curvature along its mode. DFT relaxations from its two sides gave the structures before and after it. Those could stop at 0.05 eV/Å, so either may be a shelf and no true minimum.", "top_above_the_reactants_eV": {"rev-vdW-DF2": 1.24, "r²SCAN+rVV10": 1.26, "optB88-vdW": 1.2, "RPBE": 1.25, "range": "0.06 eV, 5% of their mean size (0.06 eV without RPBE)"}, "reaction_energy_eV": {"rev-vdW-DF2": 0.18, "r²SCAN+rVV10": -0.04, "optB88-vdW": 0.05, "RPBE": 0.05, "range": "0.22 eV, of values near zero (0.22 eV without RPBE)", "signs": "differ"}, "rates": {"about": "By transition-state theory, at kT/h over the highest in free energy of the top and the two sides, with no tunnelling, diffusion or count of equivalent paths. Where two fragments meet, a constant is per site, and is to be multiplied by both coverages. The adsorbate's atoms vibrate harmonically on a rigid slab, with imaginary modes and those under 50 cm⁻¹ raised to that, which understates the entropy of what is loosely bound.", "°C": [200, 300, 400], "forward": {"rev-vdW-DF2_zero_point_change_to_the_top_eV": -0.17, "rev-vdW-DF2_prefactor_over_the_top_at_300_°C_per_s": "2.4e+13", "log10_rate_constant_per_s": {"rev-vdW-DF2": [1.9, 3.9, 5.4], "r²SCAN+rVV10": [1.7, 3.8, 5.3], "optB88-vdW": [2.3, 4.3, 5.7], "RPBE": [1.8, 3.9, 5.4], "range": [0.6, 0.5, 0.4], "range_without_RPBE": [0.6, 0.5, 0.4]}}, "backward": {"rev-vdW-DF2_zero_point_change_to_the_top_eV": -0.04, "rev-vdW-DF2_prefactor_over_the_top_at_300_°C_per_s": "1.4e+13", "log10_rate_constant_per_s": {"rev-vdW-DF2": [2.2, 4.1, 5.5], "r²SCAN+rVV10": [-0.4, 2.0, 3.7], "optB88-vdW": [1.3, 3.4, 4.9], "RPBE": [0.8, 3.0, 4.6], "range": [2.6, 2.1, 1.8], "range_without_RPBE": [2.6, 2.1, 1.8]}}}, "in_rev-vdW-DF2": {"apart": {"CH*": "C to 2 Hf and 1 N", "C*": "C to 4 Hf and 1 N", "H*": "H to 1 Hf"}, "along_the_path": {"before": {"eV_against_the_top_on_the_structures_mesh": -1.24, "parting_C1–H2_Å": 1.11, "bonded": "C to 2 Hf and 1 N"}, "top": {"eV_against_the_top_on_the_structures_mesh": 0.0, "parting_C1–H2_Å": 1.86, "bonded": "C to 4 Hf and 1 N; H to 1 Hf"}, "after": {"eV_against_the_top_on_the_structures_mesh": -0.85, "parting_C1–H2_Å": 3.09, "bonded": "C to 4 Hf and 1 N; H to 1 Hf"}}, "at_the_top": {"bonds_to_the_slab_Å": {"C1–N(s)": [1.38], "C1–Hf(s)": [2.49, 2.49, 2.62, 2.69], "H2–Hf(s)": [1.96]}, "bader_charge_e": -0.72, "bader_charges_e": {"C1": -0.33, "H2": -0.39}, "work_function_eV": {"clean": 2.87, "with_it": 3.38}, "d_band_centre_of_the_bonded_atoms_when_clean_eV": 1.44, "largest_move_of_a_slab_atom_Å": 0.27, "wavenumbers_cm-1": "905i 131 329 425 804 1385", "structure_Å": "C1 0.00 0.00 1.10; H2 -1.49 0.85 1.82; Hf(s) -1.08 -1.92 -0.05; Hf(s) 0.96 2.15 -0.06; Hf(s) -2.17 1.17 0.02; Hf(s) 1.99 -0.92 -0.09; N(s) -0.13 0.14 -0.27"}}, "run_times": ["a search for a fragment's poses with the learned potential PET-MAD (82 atoms): 160 s on 16 vCPUs (Intel Xeon).", "a search for a step's saddles with the learned potential PET-MAD (82 atoms): 797 s on 16 vCPUs (Intel Xeon).", "rev-vdW-DF2 search for a saddle and its ends in our DFT code, with the learned potential PET-MAD choosing the steps, 2 runs (82 atoms): 347 to 754 s each on 16 vCPUs (AMD EPYC).", "rev-vdW-DF2 relaxation of a slab in our DFT code (80 atoms): 41 s on 16 vCPUs (AMD EPYC).", "rev-vdW-DF2 single point on a slab in our DFT code, with a search for lower electronic states, 3 runs (80 to 82 atoms): 29 to 602 s each on 16 vCPUs (AMD EPYC, Intel Xeon).", "r²SCAN+rVV10 single point on a slab in our DFT code, with a search for lower electronic states, 2 runs (80 to 82 atoms): 399 to 578 s each on 16 vCPUs (Intel Xeon).", "optB88-vdW single point on a slab in our DFT code, with a search for lower electronic states, 2 runs (80 to 82 atoms): 112 to 164 s each on 16 vCPUs (AMD EPYC, Intel Xeon).", "RPBE single point on a slab in our DFT code, with a search for lower electronic states, 2 runs (80 to 82 atoms): 51 to 116 s each on 16 vCPUs (AMD EPYC, Intel Xeon).", "searches for saddles and their ends with a learned potential, and not DFT (82 atoms): 14 s on one shared H100.", "rev-vdW-DF2 force constants of an adsorbate by finite differences in our DFT code (82 atoms): 422 s on 16 vCPUs (Intel Xeon)."]}